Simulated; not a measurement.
{"formula": "Mg7Bi5", "space_group": "C2/m", "property": "relaxed structure and formation energy", "method": {"name": "r²SCAN+rVV10", "program": "our DFT code"}, "notes": ["A learned potential took the relaxation's first steps, and DFT finished it. No distortion of lower symmetry was looked for, except any that an order of spins or orbitals brings, so the crystal may be unstable against one.", "The values with spin–orbit coupling rest on a further run, with no atom moved. All the others leave it out. In our tests on six compounds, our DFT code and VASP differed by 0.01 eV per atom on average in the coupling's effect on the formation energy.", "The hull is built from a list of measured and predicted phases of these elements, in the same method. Most of those were relaxed by a learned potential and then loosely by DFT, which in a few left the potential's cell as it was.", "Without spin–orbit coupling, which lowers free atoms of Tl, Pb, Bi and Po, the cohesive energy is too high.", "The states at the Fermi level are averaged over about 0.1 eV.", "A label such as Mg1 counts that element's sites, in the structure's order.", "The formation energy is relative to hcp Mg and rhombohedral Bi.", "Our list of phases has no other structure of this formula, so none was compared."], "values": {"formation_energy_eV_per_atom": -0.216, "energy_above_hull_meV_per_atom": 85, "cohesive_energy_eV_per_atom": 2.34, "band_gap_eV": 0.0, "states_at_fermi_level_per_eV_per_atom": 0.13, "unenhanced_sommerfeld_coefficient_mJ_per_K2_per_mol_of_atoms": 0.31, "density_g_per_cm3": 5.97, "volume_Å3_per_atom": 28.16, "magnetic_order": "none", "formation_energy_with_spin_orbit_eV_per_atom": -0.2, "band_gap_with_spin_orbit_eV": 0.0, "states_at_fermi_level_with_spin_orbit_per_eV_per_atom": 0.18, "dimensions_of_bonding": 3, "is_polar": false, "nearest_neighbours_Å": {"Mg–Bi": 2.84}, "neighbours": {"Mg1": "4 Bi at 2.99 Å [square, angles 86 to 94°]", "Mg2": "5 Bi (1 at 3.00, 2 at 3.02 and 2 at 3.10 Å) and 5 Mg (1 at 3.59, 2 at 3.60 and 2 at 3.68 Å)", "Mg3": "5 Bi (1 at 2.89, 2 at 3.03 and 2 at 3.04 Å) and 1 Mg at 3.59 Å", "Mg4": "4 Bi (1 at 2.84, 1 at 2.86 and 2 at 2.95 Å) and 2 Mg at 3.60 Å", "Bi1 and Bi3": "6 Mg at 2.84 to 3.03 Å [octahedron, angles 75 to 105°]", "Bi2": "7 Mg at 2.95 to 3.10 Å"}, "lowest_mixture_of_other_formulas": [{"formula": "Mg3Bi2", "space_group": "P-3m1", "share_of_atoms": 0.972, "formation_energy_eV_per_atom": -0.31, "structure_is_from": "the Materials Project"}, {"formula": "Bi", "share_of_atoms": 0.028}], "energy_above_that_mixture_meV_per_atom": 85}, "structure": {"cell": {"a": 14.618, "b": 4.071, "c": 11.88, "beta": 107.1}, "sites": [["Mg", "2a", 0, 0, 0], ["Mg", "4i", 0.1588, 0, 0.5385], ["Mg", "4i", 0.2457, 0, 0.8544], ["Mg", "4i", 0.4503, 0, 0.7156], ["Bi", "2d", 0, 0.5, 0.5], ["Bi", "4i", 0.2002, 0, 0.3054], ["Bi", "4i", 0.3855, 0, 0.0845]], "relaxed_in": "r²SCAN+rVV10", "before_relaxation": {"source": "a calculated one from the Alexandria database", "space_group": "C2/m", "cell": {"a": 14.976, "b": 4.075, "c": 12.123, "beta": 107.01}, "sites": [["Mg", "2a", 0, 0, 0], ["Mg", "4i", 0.1574, 0, 0.5372], ["Mg", "4i", 0.2463, 0, 0.8549], ["Mg", "4i", 0.4522, 0, 0.7161], ["Bi", "2d", 0, 0.5, 0.5], ["Bi", "4i", 0.2005, 0, 0.306], ["Bi", "4i", 0.3851, 0, 0.0845]]}}, "notes_on_the_results": {"notes": ["No moments survive from a start with parallel spins."], "on_the_method": {"known_error": "On compounds with a large volume per atom in our tests, it missed measured formation enthalpies by 0.06 eV per atom and volumes by 1.7% on average. Its competing phases and elements may have used any of our builds. Put on one zero, their energies agreed within 0.13 meV per atom in nine of ten, but about one magnetic run in fifty ended in another state."}}, "run_times": {"relaxation_and_ground_state": ["The learned potential PET-MAD, first guess at the structure, which DFT may not use (12 atoms): 12 s on 4 vCPUs (AMD EPYC).", "Our DFT code, r²SCAN+rVV10 single point (12 atoms, 36 k-points, spin-polarised): 15 s on 4 vCPUs (AMD EPYC).", "Our DFT code, r²SCAN+rVV10 single point, 3 runs (12 atoms): from 6 s (120 k-points, light settings) to 12 s (120 k-points, spin-polarised, light settings) on 16 vCPUs (AMD EPYC), summing to 30 s.", "Our DFT code, r²SCAN+rVV10 relaxation (12 atoms, 120 k-points, 6 steps): 17 s on 16 vCPUs (AMD EPYC).", "Our DFT code, r²SCAN+rVV10 single point with band energies (12 atoms, 144 k-points, bands at 229 k-points): 16 s on 16 vCPUs (AMD EPYC).", "Our DFT code, r²SCAN+rVV10 single point with density of states (12 atoms, 60 k-points, 480-point k-mesh for the density of states): 10 s on 16 vCPUs (AMD EPYC).", "Our DFT code, r²SCAN+rVV10+SOC single point with density of states (12 atoms, 60 k-points, 480-point k-mesh for the density of states): 28 s on 16 vCPUs (AMD EPYC).", "Together these used 29 vCPU-minutes."]}}